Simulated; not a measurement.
{"formula": "LiCrSi2O6", "space_group": "C2/c", "property": "relaxed structure and formation energy", "method": {"name": "r²SCAN+U (U = 1 eV on Cr)", "program": "dft", "known_error": "On oxides and halides with a U in our tests, it missed measured formation enthalpies by 0.03 eV per atom and volumes by 1% on average. Its competing phases and elements may have used any of our builds. Put on one zero, their energies agreed within 0.13 meV per atom in nine of ten, but about one magnetic run in fifty ended in another state."}, "notes": ["The hull is built from a list of measured and predicted phases of these elements, in the same method. Most of those were relaxed by a learned potential and then loosely by DFT, which in a few left the potential's cell as it was.", "The energies of the metals with a U, and of O₂, F₂ and Cl₂, each have a shift that is fitted to measured formation enthalpies.", "A label such as O1 counts that element's sites, in the structure's order.", "The formation energy is relative to bcc Li, Cr's fitted energy, diamond Si and O₂'s fitted energy.", "In our tests on oxides, the gap in r²SCAN with a U missed measured ones by 0.5 eV on average, and was about as often too wide as too narrow.", "r²SCAN+U can choose the wrong magnetic order, or give one to a crystal that really has none."], "caution": "Some of these results are doubtful; see the notes after them.", "values": {"formation_energy_eV_per_atom": -2.85, "energy_above_hull_meV_per_atom": 0, "band_gap_eV": 3.71, "gap_is_direct": true, "least_direct_gap_eV": 3.71, "density_g_per_cm3": 3.43, "volume_Å3_per_atom": 10.21, "magnetic_order": "antiferromagnetic", "kind_of_order_is_decided_in_this_method": false, "net_moment_μB_per_formula_unit": 0.0, "dimensions_of_bonding": 3, "is_polar": false, "nearest_neighbours_Å": {"Si–O": 1.6, "Cr–O": 1.93, "Li–O": 2.04}, "neighbours": {"Li": "6 O (2 at 2.04, 2 at 2.14 and 2 at 2.53 Å)", "Cr": "6 O (2 at 1.93, 2 at 2.01 and 2 at 2.07 Å) [CrO₆ octahedron, angles 82 to 98°]", "Si": "4 O at 1.60 to 1.65 Å [SiO₄ tetrahedron, angles 105 to 115°]", "O1": "1 Si at 1.65 Å, 2 Cr at 2.01 and 2.07 Å and 1 Li at 2.04 Å", "O2": "1 Si at 1.60 Å, 1 Cr at 1.93 Å and 1 Li at 2.14 Å", "O3": "2 Si at 1.62 and 1.63 Å (142° apart) and 1 Li at 2.53 Å"}, "shortest_distances_of_other_pairs_Å": {"Li–Si": 2.92, "Li–Cr": 3.01, "Cr–Cr": 3.07, "Si–Si": 3.08, "Cr–Si": 3.19}, "lowest_mixture_of_other_formulas": [{"formula": "Li2Si2O5", "space_group": "Ccc2", "share_of_atoms": 0.45, "formation_energy_eV_per_atom": -2.916, "structure_is_from": "the Materials Project"}, {"formula": "SiO2", "space_group": "P3_221", "share_of_atoms": 0.3, "formation_energy_eV_per_atom": -3.12, "structure_is_from": "the Materials Project"}, {"formula": "Cr2O3", "space_group": "R-3c", "share_of_atoms": 0.25, "formation_energy_eV_per_atom": -2.375, "structure_is_from": "the Materials Project"}], "energy_above_that_mixture_meV_per_atom": -8}, "measured": ["Measured: volume 10.15 Å³/atom (335 K, diffraction)."], "structure": {"cell": {"a": 9.579, "b": 8.604, "c": 5.282, "beta": 110.29}, "sites": [["Li", "4e", 0, 0.242, 0.25], ["Cr", "4e", 0, 0.5914, 0.25], ["Si", "8f", 0.2008, 0.0916, 0.7365], ["O", "8f", 0.1161, 0.4143, 0.1477], ["O", "8f", 0.1305, 0.2614, 0.6694], ["O", "8f", 0.1425, -0.0022, 0.4515]], "relaxed_in": "r²SCAN+U (U = 1 eV on Cr)", "before_relaxation": {"source": "a calculated one from the Materials Project", "space_group": "C2/c", "cell": {"a": 9.748, "b": 8.729, "c": 5.355, "beta": 110.63}, "sites": [["Li", "4e", 0, 0.2409, 0.25], ["Cr", "4e", 0, 0.5931, 0.25], ["Si", "8f", 0.2018, 0.0909, 0.7339], ["O", "8f", 0.1159, 0.4147, 0.1492], ["O", "8f", 0.1307, 0.2594, 0.6708], ["O", "8f", 0.1443, 0.0022, 0.4445]]}}, "notes_on_the_results": {"notes": ["A learned potential took the relaxation's first steps, and DFT finished it. Its relaxation looked for no distortion of lower symmetry, except any that an order of spins or orbitals brings. A separate calculation of its harmonic phonons, in the same method, gave an imaginary mode. That may mean that the crystal would distort at 0 K, but in a metal or a magnet it can also be only an error of that calculation. These values are for the structure as given.", "The lowest orders that were compared lie within 1 meV per magnetic atom of each other, so in this method the crystal would order only below about 10 K, if at all, unless other pairs of spins couple more strongly.", "Through its 6 O, Li shares edges with 3 Cr and 2 Si, and corners with 4 Si. Through its 6 O, Cr shares edges with 3 Li and 2 Cr, and corners with 6 Si. Through its 4 O, Si shares an edge with 1 Li, and corners with 2 Li, 3 Cr and 2 Si (Si–O–Si 142°).", "Another structure of this formula, one from the Materials Project in space group P2_1/c, lies 1 meV per atom below the crystal, which counts as a tie, and has nearly the same volume.", "The relaxed crystal is itself among the listed phases, and the Materials Project or the COD lists a sample in its space group.", "The magnetic order is undecided, since the lowest states are too close to rank with confidence.", "The gap depends on the order: in r²SCAN+U and on the same k-points, another state, with a net moment of 3.0 μB per formula unit, has a gap that is 0.30 eV narrower.", "Occupations of the d shells' natural orbitals, out of 1 for each spin, with U = 1 eV on Cr: Cr, majority 0.98 × 3, 0.29, 0.28 and minority 0.23, 0.22, 0.09, 0.08 × 2.", "The band gap is direct, at a point near k = (0.03, 0, 0.41). The valence bands are as high at the zone-boundary point k = (0, 0, 0.5), to within 0.01 eV. Here k is in the reciprocal axes of the conventional cell."]}, "run_times": {"relaxation_and_ground_state": ["r²SCAN+U single point, 6 runs (20 atoms, spin-polarised): from 12 s (60 k-points, light settings) to 17 s (48 k-points) on 4 vCPUs (AMD EPYC), summing to 87 s.", "r²SCAN+U single point, 10 runs (spin-polarised): from 9 s (40 atoms, 24 k-points, light settings) to 20 s (20 atoms, 196 k-points) on 16 vCPUs (AMD EPYC), summing to 1.9 min.", "r²SCAN+U relaxation, 2 runs (20 atoms, 48 k-points, spin-polarised): 14 s (6 steps) and 16 s (5 steps) on 16 vCPUs (AMD EPYC).", "r²SCAN+U single point (20 atoms, 48 k-points, light settings): 9 s on 4 vCPUs (AMD EPYC).", "r²SCAN+U single point with band energies, 3 runs (20 atoms, 196 k-points, spin-polarised): from 25 s (bands at 36 k-points) to 35 s (bands at 85 k-points) on 16 vCPUs (AMD EPYC), summing to 95 s.", "Together these used 70 vCPU-minutes."]}}